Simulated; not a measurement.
{"formula": "ZrV2", "space_group": "Imma", "property": "relaxed structure and ground state", "method": {"name": "HSEsol", "program": "dft", "in_general": "The crystal is relaxed with density functional theory in a plane-wave PAW code, using HSEsol, a hybrid of PBEsol with a quarter of exact exchange at short range, with spin. DFT starts from a learned potential's guess (PET-MAD or PET-OMat) where that lies near the starting structure, and from the starting structure too where the guess goes far. A few collinear magnetic orders are tried wherever a moment survives, and the relaxation keeps the starting symmetry unless such an order lowers it. All this is at 0 K, for perfectly ordered crystals, without zero-point energy, spin–orbit coupling, a Hubbard U or long-range dispersion forces. Here r²SCAN relaxes each crystal first and searches its magnetic orders. HSEsol then relaxes it again on a coarser k-mesh, and its energy is corrected to the usual mesh by the change that r²SCAN shows between the two. In HSE06, where we tested it, that leaves an error of about 2 meV per atom in an insulator, and up to 20 in a metal. Where both functionals give a crystal no moments and a gap of over 0.15 eV, and r²SCAN shows that the coarser mesh displaces its structure, that is corrected in the same way.", "caveats": ["In a magnetic alloy or element, HSEsol has several states of the d orbitals, and one of lower symmetry may lie below this one. In our tests in HSE06 one did in four of eight such metals, by 0.04 to 0.21 eV per atom.", "HSEsol keeps HSE06's screening length, which HSE06's authors chose partly by its agreement with 13 solids' measured band gaps."]}, "notes": ["In a magnetic alloy or element, HSEsol has several states of the d orbitals, and one of lower symmetry may lie below this one. In our tests in HSE06 one did in four of eight such metals, by 0.04 to 0.21 eV per atom.", "HSEsol began from r²SCAN's result, and ran on a coarser k-mesh. Its energy is corrected to the usual mesh by the change that r²SCAN shows between the two, which in a metal leaves it uncertain by 5 to 20 meV per atom."], "structure": {"cell": {"a": 4.925, "b": 5.278, "c": 7.839}, "sites": [["Zr", "4e", 0, 0.25, 0.6258], ["V", "4a", 0, 0, 0], ["V", "4c", 0.25, 0.25, 0.25]], "relaxed_in": "HSEsol", "starting_structure": "a measured one from the Crystallography Open Database", "before_relaxation": {"space_group": "Fd-3m", "origin_choice": 2, "cell": {"a": 7.439}, "sites": [["Zr", "8a", 0.125, 0.125, 0.125], ["V", "16d", 0.5, 0.5, 0.5]]}}, "values": {"volume_Å3_per_atom": 16.98, "density_g_per_cm3": 6.29, "formation_energy_eV_per_atom": -0.012, "band_gap_eV": 0.0, "magnetic_order": "ferrimagnetic", "net_spin_moment_μB_per_formula_unit": 0.4, "largest_atomic_spin_moment_μB": 1.69}, "measured": ["Measured at an unlisted temperature, in space group Fd-3m: a = 7.439 Å (Physica Status Solidi, Sectio A: Applied Research 31, 655, 1975; COD 1539828). The relaxed volume is 1.0% smaller. The relaxed crystal is less symmetric than the measured one: its cell's shape differs by strains of up to 6.2%."], "notes_on_the_results": {"notes": ["Relaxed ZrV₂: space group Imma, 6 atoms in the primitive cell, 16.98 Å³ per atom, 6.29 g/cm³", "The crystal began in space group Fd-3m with 6 atoms in the primitive cell, and lost some of that symmetry.", "Neighbours: Zr has 12 V at 2.96 to 3.22 Å and 4 Zr (2 at 3.14 and 2 at 3.29 Å). V1 has 6 V (2 at 2.64 and 4 at 2.66 Å) and 6 Zr (4 at 2.96 and 2 at 3.22 Å) [icosahedron]. V2 has 6 V (2 at 2.46 and 4 at 2.66 Å) and 6 Zr (4 at 3.07 and 2 at 3.19 Å) [icosahedron].", "Formation energy: −0.012 eV per atom, from ω-Zr (space group P6/mmm; HSEsol puts this form 12 meV per atom lower than hcp Zr) and bcc V (space group Im-3m, ferromagnetic in the lowest state that our search found in HSEsol, unlike the real metal).", "Magnetism: undecided, since the lowest states are too close to rank with confidence. One has a net moment of 0.8 μB per formula unit, and the results here are for another, which is ferrimagnetic, with a net moment of 0.40 μB per formula unit (μ₀M = 0.091 T). That doubt is from r²SCAN's search. Spins are parallel out to 2.64 Å, and opposed in all of the V1–V2 pairs at 2.66 Å. The moments within atomic spheres, whose radii are about 0.4 of each atom's shortest bond and so grow with it, are Zr 0.07, V1 −1.54, V2 1.69 μB. This order is the lowest that a search in r²SCAN found from seven collinear starts. In r²SCAN itself, the best order with opposed spins lies 35 meV per V below parallel spins.", "r²SCAN had relaxed the crystal to 17.02 Å³ per atom.", "Band gap (HSEsol): none, so it is a metal."], "on_the_method": {"caveats": ["Its ground state is ferrimagnetic by opposed spins, unequal in size or number, on sites that are all alike in the starting structure."]}}, "run_times": {"this_calculation": ["r²SCAN single point, 13 runs: from 6 s (6 atoms, 8×8×8 k-mesh, light settings) to 1.9 min (12 atoms, 216 k-points, spin-polarised, light settings) on 4 vCPUs (Intel Xeon), summing to 5.4 min.", "r²SCAN single point, 2 runs (6 atoms, 10×10×10 k-mesh, spin-polarised): 8 to 10 s each on 16 vCPUs (AMD EPYC).", "r²SCAN relaxation (6 atoms, 7×7×7 k-mesh, 5 steps): 9 s on 4 vCPUs (Intel Xeon).", "r²SCAN relaxation, 2 runs (6 atoms, 7×7×7 k-mesh, spin-polarised): 19 s (7 steps) and 23 s (6 steps) on 16 vCPUs.", "r²SCAN single point (12 atoms, 216 k-points, spin-polarised, light settings): 2.7 min on 4 vCPUs (Intel Xeon).", "HSEsol single point, 3 runs (6 atoms, 5×5×5 k-mesh): from 25 s to 4.8 min (spin-polarised) on 16 vCPUs (AMD EPYC), summing to 8.3 min.", "HSEsol relaxation, 2 runs (6 atoms, 5×5×5 k-mesh, spin-polarised): 8.2 min (2 steps) and 22 min (11 steps) on 16 vCPUs.", "Together these used 11 vCPU-hours."]}}